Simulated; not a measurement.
{"formula": "MgZr4O9", "space_group": "C2/m", "property": "Seebeck coefficient against doping and temperature", "of": {"carriers": "holes"}, "method": {"name": "Boltzmann equation at a constant relaxation time, on HSE06's bands with spin–orbit coupling, as our own script fitted them to its levels and r²SCAN's", "program": "The DFT code and BoltzTraP2 26.3.1", "known_error": "In our only tests with gaps over 1 eV in r²SCAN, on three oxides and TiCoSb, whose gaps reach 2.2 eV, it fell short of all 14 measured coefficients, typically by a third. Our checks add no k-points between the lines that a note describes, so a value can occasionally be off by several times what they show, above all where many bands cross near an edge, as in a supercell."}, "notes": ["Each mass is that of one parabolic band with as many holes and the same conductivity or Seebeck coefficient.", "While one sign of carrier conducts, the coefficient depends on how the relaxation time changes with energy, and not on its length. The second set of values has scattering in proportion to the density of states, which in doped crystals missed measurements by more, nearly always falling short, and sometimes had the wrong sign.", "Doping only moves the Fermi level in the static crystal's bands, which is crude at 10²¹ per cm³. Phonon drag and polarons are left out, and whether the crystal can be so doped or so heated isn't calculated.", "The remaining notes are on the crystal's structure and ground state.", "The gap in r²SCAN is typically 20 to 30% too narrow, by our tests."], "caution": "Some of these results are doubtful; see the notes after them.", "structure": {"cell": {"a": 32.286, "b": 3.423, "c": 5.978, "beta": 91.38}, "sites": [["Mg", "2a", 0, 0, 0], ["Mg", "2d", 0, 0.5, 0.5], ["Zr", "4i", 0.0793, 0, 0.679], ["Zr", "4i", 0.1874, 0, 0.3978], ["Zr", "4i", 0.2937, 0, 0.1156], ["Zr", "4i", 0.4003, 0, 0.8212], ["O", "4i", 0.0169, 0, 0.7016], ["O", "4i", 0.0653, 0, 0.0602], ["O", "4i", 0.1226, 0, 0.3966], ["O", "4i", 0.179, 0, 0.7609], ["O", "4i", 0.2289, 0, 0.1201], ["O", "4i", 0.2857, 0, 0.4776], ["O", "4i", 0.3349, 0, 0.8364], ["O", "4i", 0.3946, 0, 0.1773], ["O", "4i", 0.4391, 0, 0.5491]], "relaxed_in": "r²SCAN", "starting_structure": "a calculated one from the Alexandria database"}, "values": {"net_doping_per_cm3": [1e+18, 1e+19, 1e+20, 1e+21], "seebeck_coefficient_microvolt_per_K": {"300 K": [618, 420, 224, 57], "600 K": [719, 521, 324, 145], "900 K": [814, 615, 419, 243]}, "seebeck_coefficient_with_scattering_by_density_of_states_microvolt_per_K": {"300 K": [578, 380, 180, -14], "600 K": [666, 468, 270, 81], "900 K": [734, 535, 338, 155]}, "seebeck_coefficient_by_axis_microvolt_per_K": {"best conducting": {"300 K": [594, 395, 198, 77], "600 K": [736, 538, 341, 155], "900 K": [824, 626, 429, 249]}, "second": {"300 K": [648, 450, 254, 22], "600 K": [688, 490, 293, 110], "900 K": [771, 573, 376, 200]}, "third": {"300 K": [null, null, null, null], "600 K": [null, null, null, null], "900 K": [null, null, null, null]}}, "conductivity_over_relaxation_time_1e18_per_ohm_m_s": {"300 K": [0.0035, 0.034, 0.31, 1.5], "600 K": [0.0014, 0.014, 0.13, 0.94], "900 K": [0.00097, 0.0097, 0.095, 0.83]}, "conductivity_over_relaxation_time_by_axis_1e18_per_ohm_m_s": {"best conducting": {"300 K": [0.0059, 0.058, 0.51, 2.5], "600 K": [0.0021, 0.021, 0.2, 1.6], "900 K": [0.0016, 0.016, 0.16, 1.4]}, "second": {"300 K": [0.0044, 0.043, 0.41, 1.8], "600 K": [0.0019, 0.019, 0.18, 1.1], "900 K": [0.0011, 0.011, 0.11, 0.87]}, "third": {"300 K": [null, null, null, null], "600 K": [null, null, null, null], "900 K": [null, null, null, null]}}, "fermi_level_below_the_valence_band_top_eV": {"300 K": [-0.14, -0.08, -0.02, 0.06], "600 K": [-0.35, -0.24, -0.11, 0.02], "900 K": [-0.58, -0.4, -0.22, -0.03]}, "conductivity_mass_in_electron_masses": {"300 K": [8.2, 8.2, 9.1, 19], "600 K": [20, 21, 21, 30], "900 K": [29, 29, 30, 34]}, "seebeck_mass_in_electron_masses": {"300 K": [2.6, 2.6, 2.5, 1.9], "600 K": [2.9, 2.9, 2.9, 2.9], "900 K": [4.0, 4.0, 4.0, 4.6]}, "highest_power_factor_over_relaxation_time_1e10_W_per_m_K2_s": {"300 K": 1.6, "600 K": 2.1, "900 K": 4.9}, "doping_at_that_power_factor_per_cm3": {"300 K": 2e+20, "600 K": 5e+20, "900 K": 1e+21}, "seebeck_coefficient_at_that_power_factor_microvolt_per_K": {"300 K": 190, "600 K": 188, "900 K": 243}, "gap_of_these_bands_eV": 5.31}, "ground_state": {"method": "r²SCAN", "program": "dft", "energy_above_hull_meV_per_atom": 64, "magnetic_order": "none"}, "notes_on_the_results": {"notes": ["The holes are so heavy that they may hop rather than move in bands, which the calculation assumes.", "The bands are r²SCAN's, corrected by a fit to HSE06's own levels at 36 k-points. Near the edges the fit misses a point that is left out of it by about 2 meV, on average.", "The bands have a gap of 5.31 eV, against a gap of 4.28 eV in r²SCAN with spin–orbit coupling.", "The sums count the calculated bands' states within 1.2 eV of the band edges, with BoltzTraP2's limit on the Fermi function's argument (fd._FD_XMAX) set to 60. For the second set, our script finds the mean squared velocity at each energy in bins of 0.005 meV, on up to eight randomly shifted k-meshes.", "BoltzTraP2 interpolated the bands from 384 k-points that symmetry leaves distinct, and misses further points near the edges by about 1 meV. The crystal's lattice planes lie up to 16.1 Å apart, so each k-point near a band edge was put on a line of 16 across the zone, at right angles to those planes. As a check, the sums were repeated with lines of half as many, and with a Fourier series that is smoother from one line to the next, each time with other random shifts. That changes the given tables of Seebeck coefficients and conductivities by 3% or less, with a coefficient's size taken as at least 86 μV/K and at most 500. Any that it changes by over 5%, or doesn't give, is null, as is an axis's coefficient wherever its conductivity is. So is any mass or power factor that rests on one, or itself changes by over 10%, or whose best doping isn't settled. The values along an axis are null wherever it conducts under 2% as well as the best, since the fit's errors of a few meV can exceed the bands' own dispersion along it.", "The values without an axis are for grains of all orientations side by side. In so low a symmetry the axes are the conductivity's principal ones, which are found anew at each doping and temperature. It can conduct under 5% as well along the third as it does at best, so the coefficient there is of little use.", "The highest power factor is sought among the dopings of 10¹⁷ to 10²¹ per cm³ that give the coefficient the carriers' own sign, and leave the Fermi level within 0.5 eV of the gap. At 900 K it is still rising at one of those limits."]}, "run_times": {"this_property": ["r²SCAN+SOC single point with band energies, 4 runs (28 atoms, 49 k-points): from 13 s (bands at 6 k-points) to 55 s (bands at 55 k-points) on 16 vCPUs (AMD EPYC), summing to 1.9 min.", "Gaussian-process model of a hybrid's correction to the bands, 3 runs: 1 to 2 s each on 4 vCPUs (Intel Xeon), summing to 5 s.", "HSE06+SOC single point with band energies, 5 runs (28 atoms, 15 k-points, bands at 6 k-points, light settings): 66 to 99 s each on 32 vCPUs (AMD EPYC), summing to 7.0 min.", "r²SCAN+SOC single point with band energies, 6 runs (28 atoms, 49 k-points): from 47 s to 77 s (both of those: bands at 55 k-points) on 16 vCPUs (Intel Xeon), summing to 6.1 min.", "BoltzTraP2, band interpolation and Boltzmann transport, 3 runs (28 atoms, 25 bands): from 26 s (196 irreducible k-points) to 59 s (384 irreducible k-points) on 4 vCPUs (AMD EPYC), summing to 2.3 min.", "Together these used 6.1 vCPU-hours."]}}